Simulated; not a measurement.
{"formula": "MgZn2Te3", "space_group": "Cc", "property": "point defect", "of": {"defect": "N on Te's site", "site": ["Te", "4a", 0.3681, 0.4094, 0.1139]}, "method": {"name": "HSE06 supercell at one k-point, with the atoms held where r²SCAN+rVV10 left them after a search in PBEsol, and corrected for its size", "program": "VASP 6.6.1, with our DFT code for the band gap and the permittivities, and pydefect 0.10.1 for the correction", "known_error": "Only two deep acceptors' levels were checked, which were 0.06 and 0.13 eV deeper than measured."}, "notes": ["Only the nearest neighbours are listed, so longer bonds may be left out.", "The remaining notes are on the crystal's structure and ground state.", "The gap in r²SCAN+rVV10 is typically 20 to 30% too narrow, by our tests.", "With spin–orbit coupling a gap in r²SCAN+rVV10 is usually too narrow, so it needn't be nearer the real one than the gap without."], "caution": "Some of these results are doubtful; see the notes after them.", "structure": {"cell": {"a": 7.594, "b": 13.187, "c": 7.57, "beta": 109.24}, "sites": [["Mg", "4a", 0, 0.0854, 0], ["Zn", "4a", 0.0005, 0.2537, 0.4993], ["Zn", "4a", 0.0011, 0.417, -0.0005], ["Te", "4a", 0.3681, 0.4094, 0.1139], ["Te", "4a", 0.3702, 0.2424, 0.6284], ["Te", "4a", 0.3875, 0.082, 0.1295]], "relaxed_in": "r²SCAN+rVV10", "starting_structure": "a calculated one from the Alexandria database"}, "values": {"host_band_gap_eV": 2.59, "stable_charges": [0, -1], "transition_levels": [{"charges": "0/-1", "above_valence_band_eV": 0.08, "below_conduction_band_eV": 2.51, "kind": "shallow acceptor"}]}, "ground_state": {"method": "r²SCAN+rVV10", "program": "our DFT code", "energy_above_hull_meV_per_atom": 15, "magnetic_order": "none"}, "notes_on_the_results": {"notes": ["Charges from +1 to −1 were calculated, in a supercell of 48 atoms whose images lie 11.6 Å apart. There, at one mean-value k-point, away from Γ, VASP relaxed twelve defect structures with PBEsol, and then, with r²SCAN+rVV10, the best at each charge that the defect held. A relaxation stops, often at its first step in the second functional, once it is predicted to gain under 4 meV more in the first or 8 meV in the second, and that gain is counted. One that runs out of steps may have up to 50 meV left. The size correction (after Kumagai and Oba) uses a static permittivity of 9.2 to 9.3 by axis. Of three sites it is on the one that is lowest at a charge of −1, by 0.35 and 0.41 eV in PBEsol. Its other charges were started only there, and on another site its levels may differ.", "VASP then ran HSE06 on two of the defect's structures and on the perfect cell, with the atoms held. Those are the states that were stable in r²SCAN or might become so, and the hybrid hasn't tested any other charge. The valence-band top is the perfect cell's highest level, moved by r²SCAN's step from its k-point to the true top, and the gap of 2.6 eV is HSE06's by our DFT code. These values leave out spin–orbit coupling, which narrows the ground state's gap by 0.25 eV.", "As the Fermi level rises through the gap, the defect's charge goes from 0 to −1. (0/−1) is shallow: no deeper state of its hole was found, and a hydrogen-like model with a calculated band mass of 0.5 free-electron masses binds it by roughly 0.08 eV. No positive state was found to be stable in the gap.", "Counting from the valence-band top, the study from r²SCAN+rVV10's energies, in the same gap, has (0/−1) shallow, about 0.08 eV from the valence-band top by a hydrogen-like model.", "At a charge of −1, it has 2 Zn at 1.97 Å and 2 Mg at 2.05 Å, where Te had 2 Zn at 2.64 Å and 2 Mg at 2.77 Å, and 2 Zn atoms have moved 0.7 Å towards the defect's site.", "In HSE06 some of the charge is in a band at a charge of 0, so that state is left out.", "These further numbers aren't settled. A state at a charge of 0 isn't counted, since some of the charge is in a band. If it is counted, then by HSE06's own states, at 0 and −1, (0/−1) lies 0.20 eV above the valence-band top. The energy of so spread a hole depends on the cell. At its one k-point, the perfect crystal's highest filled level lies 0.08 eV below the valence-band top, and the hole gains up to 0.09 eV by exchange with itself.", "A shallow level's depth isn't the hybrid's own, since the model takes its mass and permittivity from the study in r²SCAN. HSE06 often makes so wide a gap too narrow, by a few tenths of an eV or, in the widest, by over 2 eV, so levels may lie further from one edge or both than is given, and one just inside the true gap may be missed."]}, "run_times": {"this_property": ["Our DFT code, r²SCAN single point, 2 runs (12 atoms): 14 s (3×3×3 k-mesh) and 23 s (5×5×5 k-mesh) on 4 vCPUs.", "Our DFT code, r²SCAN single point with band energies, 3 runs (12 atoms): from 13 s (3×3×3 k-mesh, bands at 5 k-points) to 76 s (4×4×4 k-mesh, bands at 4 k-points) on 4 vCPUs, summing to 1.9 min.", "Our DFT code, HSE06 single point with band energies (12 atoms, 3×3×3 k-mesh, bands at 3 k-points): 2.2 min on 16 vCPUs (AMD EPYC).", "Our DFT code, r²SCAN DFPT Γ-point phonons, permittivity and Born charges with their ground state (12 atoms, 36 k-points, 6×6×6 k-mesh for the density and further k-points of its own for the field's response): 9 s on one H100 GPU.", "pydefect, finite-size charge corrections, 12 runs: 2 to 3 s each on 4 vCPUs, summing to 25 s.", "Its runs, timed or not, include those on the perfect crystal, and the semilocal search for the defect's structures."]}}